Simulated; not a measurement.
{"formula": "C9H8BrN3O", "space_group": "P-1", "property": "spin–orbit splittings at the band edges", "method": {"name": "r²SCAN with spin–orbit coupling", "program": "dft", "known_error": "In our tests on 11 semiconductors with no atom heavier than tellurium, r²SCAN's split-off energies were typically 5% under the measured ones (in Carrier and Wei, arXiv:cond-mat/0403409), while its gaps are usually too narrow, and its spin splittings have had only one test against measurement (Sakano et al., arXiv:1205.3005)."}, "notes": ["The bands, and so the gap, were made self-consistent with spin–orbit coupling, with no atom moved.", "The crystal has an inversion, which with time reversal keeps every level twofold, so no band's spins are split.", "Coordinates of k are in the reciprocal axes of the conventional cell.", "The remaining notes are on the crystal's structure and ground state.", "In a crystal of molecules, the gap in r²SCAN+rVV10 was typically 35 to 45% narrower than by G₀W₀ in our tests."], "structure": {"cell": {"a": 3.827, "b": 8.692, "c": 13.866, "alpha": 94.4, "beta": 96.48, "gamma": 96.09}, "sites": [["C", "2i", 0.0172, 0.3413, 0.234], ["C", "2i", 0.0013, 0.8085, 0.735], ["C", "2i", 0.0937, 0.0702, 0.2048], ["C", "2i", 0.1193, 0.3692, 0.1434], ["C", "2i", 0.1311, 0.8452, 0.6418], ["C", "2i", 0.201, 0.0967, 0.1149], ["C", "2i", 0.1946, 0.7142, 0.5701], ["C", "2i", 0.2081, 0.2458, 0.0848], ["C", "2i", 0.3258, 0.7775, 0.4804], ["H", "2i", 0.0492, 0.3658, 0.4492], ["H", "2i", 0.055, 0.563, 0.7206], ["H", "2i", 0.0795, 0.9544, 0.2291], ["H", "2i", 0.1244, 0.4841, 0.1182], ["H", "2i", 0.1345, 0.8454, 0.4439], ["H", "2i", 0.2763, 0.0027, 0.0687], ["H", "2i", 0.3862, 0.6446, 0.6053], ["H", "2i", 0.4281, 0.145, 0.5007], ["O", "2i", 0.1871, 0.9801, 0.6227], ["N", "2i", 0.3835, 0.6442, 0.4129], ["N", "2i", 0.3863, 0.3112, 0.7342], ["N", "2i", 0.5032, 0.6765, 0.3379], ["Br", "2i", 0.3327, 0.2797, 0.9593]], "relaxed_in": "r²SCAN+rVV10", "starting_structure": "a measured one from the Crystallography Open Database"}, "values": {"r²SCAN_gap_without_the_coupling_eV": 3.38, "r²SCAN_gap_with_the_coupling_eV": 3.37, "valence_top_at": "near k = (0.11, −0.46, 0.03)", "conduction_bottom_at": "zone-boundary point k = (0.5, 0, −0.5)", "valence_spin_splitting_meV": 0, "valence_spin_splitting_coefficient_α_eV_Å": 0, "conduction_spin_splitting_meV": 0, "conduction_spin_splitting_coefficient_α_eV_Å": 0}, "ground_state": {"method": "r²SCAN+rVV10", "program": "dft", "energy_above_hull_meV_per_atom": 375, "magnetic_order": "none"}, "notes_on_the_results": {"notes": ["Without the coupling, neither edge is a threefold level that lies clear of the other bands, so no split-off energy is given.", "The remaining notes are on the crystal's structure and ground state.", "Its volume ends 5% smaller than in the measured structure from which it began. The calculation leaves out thermal and zero-point expansion."]}, "run_times": {"this_property": ["r²SCAN single point, 2 runs (44 atoms): 6 s (24 k-points) and 32 s (96 k-points) on 16 vCPUs.", "r²SCAN single point with band energies, 2 runs (44 atoms, 24 k-points): 15 s (bands at 59 k-points) and 26 s (bands at 98 k-points) on 16 vCPUs (Intel Xeon).", "r²SCAN+SOC single point with band energies (44 atoms, 24 k-points, with a search for the band edges over many further k-points): 14 s on 16 vCPUs (AMD EPYC).", "Together these used 25 vCPU-minutes."]}}